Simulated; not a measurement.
{"formula": "UNi4In", "space_group": "F-43m", "property": "relaxed structure and formation energy", "method": {"name": "r²SCAN", "program": "dft", "known_error": "On compounds of Pa to Cm in our tests, with or without rVV10, it missed over 50 measured formation enthalpies by 0.07 to 0.08 eV per atom and 147 volumes by 2.2% on average."}, "notes": ["A learned potential took the relaxation's first steps, and DFT finished it. No distortion of lower symmetry was looked for, except any that an order of spins or orbitals brings, so the crystal may be unstable against one.", "The values with spin–orbit coupling rest on a further run, with no atom moved and the spins started along c. All the others leave it out. With Pa to Cm we haven't tested the coupling's effect on the formation energy against measurement, and it can differ much between functionals and between programs.", "The hull is built from a list of measured and predicted phases of these elements, in the same method. Most of those were relaxed by a learned potential and then loosely by DFT, which in a few left the potential's cell as it was.", "In our tests the cohesive energies of 22 transition metals missed by 0.4 eV per atom on average, and a compound carries its elements' errors in proportion.", "In our tests the cohesive energies of Th to Cm missed by up to 1 eV per atom.", "The states at the Fermi level are averaged over about 0.1 eV.", "Our list of phases has no other structure of this formula, so none was compared.", "A partly filled 5f shell has several states in r²SCAN, and a calculation can end in one that is up to 0.1 eV per atom above the lowest, with another gap and another ranking of the magnetic orders. In our tests, r²SCAN's volumes for metals with moments on uranium ran from 4% too small to 7% too large.", "The moments on uranium are the spins alone, without the orbital moment, which opposes the spin and is usually as large or larger. The real moments on uranium, and their order, may be quite different, and in many such metals they vanish.", "Uranium has no stable isotope, so this crystal is radioactive.", "DFT can miss strong correlation in the 5f bands of uranium, so the real states at the Fermi level may be quite different.", "r²SCAN can give a metal moments that are too large, or that the real one lacks, and can choose the wrong order."], "caution": "Some of these results are doubtful; see the notes after them.", "values": {"formation_energy_eV_per_atom": -0.242, "energy_above_hull_meV_per_atom": 1, "cohesive_energy_eV_per_atom": 4.65, "band_gap_eV": 0.0, "states_at_fermi_level_per_eV_per_atom": 0.96, "unenhanced_sommerfeld_coefficient_mJ_per_K2_per_mol_of_atoms": 2.27, "density_g_per_cm3": 11.36, "volume_Å3_per_atom": 14.32, "magnetic_order": "antiferromagnetic", "kind_of_order_is_decided_in_this_method": false, "net_moment_μB_per_formula_unit": 0.0, "formation_energy_with_spin_orbit_eV_per_atom": -0.265, "band_gap_with_spin_orbit_eV": 0.0, "states_at_fermi_level_with_spin_orbit_per_eV_per_atom": 1.13, "dimensions_of_bonding": 3, "is_polar": false, "nearest_neighbours_Å": {"Ni–Ni": 2.45, "Ni–In": 2.9, "U–Ni": 2.91}, "neighbours": {"U": "12 Ni at 2.91 Å and 4 In at 3.03 Å", "Ni": "6 Ni (3 at 2.45 and 3 at 2.50 Å), 3 In at 2.90 Å and 3 U at 2.91 Å [icosahedron]", "In": "12 Ni at 2.90 Å and 4 U at 3.03 Å"}, "lowest_mixture_of_other_formulas": [{"formula": "UNi4", "space_group": "C2/m", "share_of_atoms": 0.714, "formation_energy_eV_per_atom": -0.24, "structure_is_by_analogy": true}, {"formula": "NiIn", "space_group": "P6/mmm", "share_of_atoms": 0.191, "formation_energy_eV_per_atom": -0.222, "structure_is_from": "the Materials Project"}, {"formula": "UIn3", "space_group": "Pm-3m", "share_of_atoms": 0.095, "formation_energy_eV_per_atom": -0.309, "structure_is_from": "the Materials Project"}], "energy_above_that_mixture_meV_per_atom": 1}, "structure": {"cell": {"a": 7.005}, "sites": [["U", "4a", 0, 0, 0], ["Ni", "16e", 0.6238, 0.6238, 0.6238], ["In", "4c", 0.25, 0.25, 0.25]], "relaxed_in": "r²SCAN", "before_relaxation": {"source": "a calculated one from the Materials Project", "space_group": "F-43m", "cell": {"a": 7.01}, "sites": [["U", "4a", 0, 0, 0], ["Ni", "16e", 0.6245, 0.6245, 0.6245], ["In", "4c", 0.25, 0.25, 0.25]]}}, "notes_on_the_results": {"notes": ["The formation energy is relative to α-U, ferromagnetic fcc Ni and tetragonal In.", "The relaxed crystal is itself among the listed phases, one from the Materials Project, and the Materials Project or the COD lists a sample in its space group.", "The magnetic order is undecided, since the lowest states are too close to rank with confidence.", "In its magnetic order, a distortion strains the crystal by up to 0.4%, which is averaged out in the structure that is given.", "Spin–orbit coupling's change in the states at the Fermi level is so large that it may come from a sharp peak in the density of states, and is then unreliable."]}, "run_times": {"relaxation_and_ground_state": ["r²SCAN single point, 8 runs: from 15 s (6 atoms, 8×8×8 k-mesh, light settings) to 3.4 min (12 atoms, 256 k-points, spin-polarised, light settings) on 4 vCPUs, summing to 10 min.", "r²SCAN single point, 3 runs (spin-polarised): from 42 s (12 atoms, 512 k-points) to 4.0 min (24 atoms, 128 k-points, light settings) on 16 vCPUs (AMD EPYC), summing to 6.4 min.", "r²SCAN relaxation (6 atoms, 432 k-points, spin-polarised, 5 steps): 71 s on 4 vCPUs (AMD EPYC).", "r²SCAN relaxation (12 atoms, 216 k-points, spin-polarised, 5 steps): 85 s on 16 vCPUs (AMD EPYC).", "r²SCAN single point with band energies (12 atoms, 512 k-points, bands at 144 k-points, spin-polarised): 66 s on 16 vCPUs (AMD EPYC).", "r²SCAN single point with density of states (12 atoms, 108 k-points, 864-point k-mesh for the density of states, spin-polarised): 23 s on 16 vCPUs (AMD EPYC).", "r²SCAN+SOC single point with density of states (12 atoms, 108 k-points, 864-point k-mesh for the density of states): 3.7 min on 16 vCPUs (AMD EPYC).", "Together these used 4.2 vCPU-hours."]}}